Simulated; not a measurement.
{"series": "Na in place of Cd at the dislocations of CdTe", "what_changes": "the dislocation", "about": "These values are gathered from the members' own records, and the series may have further members that aren't given here. A pair of members is compared in the methods that have both. The methods disagree on it if two put it in opposite orders, each by more than any stated margin, and it's otherwise too close to tell if one is within that margin. Signs are counted likewise. A percentage is null where the mean size is within the margin. Agreement between methods doesn't show that they're right.", "quantities": [{"quantity": "the binding energy at the best place found, with the Fermi level at mid-gap unless a note says otherwise, in eV (positive for attraction)", "methods_and_checks": ["Plane-wave PAW DFT, on periodic arrays of dislocations 1 to 4 nm apart. r²SCAN relaxed the structures, and the other methods are single points. This kind of calculation missed its small check against measurements. In Si, r²SCAN binds neutral O 44% and neutral B 90% more strongly than measured, and neutral Au 53% more weakly, though measurements average over sites. A weaker check of sites, mostly against images of nitride alloys, passed with 9 of 10: in eight cases in GaN, AlN and diamond (four from one experiment) r²SCAN puts the solute on the observed side of the core, as its size alone would, and in GaN it picks the dislocation that gathers more Al, but not the one that gathers more Mg. Binding energies in other hosts, and the charge levels, are unchecked."], "members": [{"member": "30° Shockley partial (Cd core)", "note": "Its charge is −1 at the core and −1 in the perfect crystal. Its record lists doubts."}, {"member": "30° Shockley partial (Te core)", "note": "Its charge is +1 at the core and −1 in the perfect crystal. Its Fermi level is 57% of the way up the gap. Its record lists doubts."}, {"member": "Frank partial of interstitial type (Cd core)", "note": "Its charge is +1 at the core and −1 in the perfect crystal. Its Fermi level is 65% of the way up the gap. Its record lists doubts.", "r²SCAN": 1.19, "HSE06": 1.28, "dielectric-dependent r²SCAN hybrid": 1.04}, {"member": "Frank partial of interstitial type (Te core)", "note": "Its charge is −1 at the core and −1 in the perfect crystal. Its record lists doubts.", "r²SCAN": 0.55, "HSE06": 0.57, "dielectric-dependent r²SCAN hybrid": 0.59}, {"member": "perfect screw dislocation (shuffle set)", "note": "Its charge is −1 at the core and −1 in the perfect crystal.", "r²SCAN": 0.58, "HSE06": 0.6, "dielectric-dependent r²SCAN hybrid": 0.59}]}]}